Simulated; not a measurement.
{"formula": "CaMg14TiO16", "space_group": "P4/mmm", "property": "refractive index and optical absorption", "method": {"name": "r²SCAN+U by independent particles, moved to HSE06's gap, without excitons, local fields, phonons or spin–orbit coupling", "program": "dft", "known_error": "We have no test on magnets, and in our tests on 54 other crystals with direct gaps over 1.2 eV, it missed the refractive index measured below the gap by 3% on average."}, "notes": ["In a magnet one shift for all transitions is crude, and those within an ion's own shell, which colour many such crystals, are missing. Its magnetic order, with its orbitals, has less symmetry than the given structure, and so adds to any difference between polarisations. Domains, or warmth, would average that part out.", "HSE06 can hold up moments and open a false gap in a compound that is really a metal, as many with one d electron or a mixed valence are.", "The onsets share the error of HSE06's gap. In our tests on seven magnetic oxides of Ti or V, HSE06's gap was 0.9 to 2.2 eV wider than the measured one.", "The remaining notes are on the crystal's structure and ground state.", "In our tests on oxides, the gap in r²SCAN with a U missed measured ones by 0.5 eV on average, and was about as often too wide as too narrow.", "r²SCAN+U can choose the wrong magnetic order, or give one to a crystal that really has none."], "caution": "Some of these results are doubtful; see the notes after them.", "structure": {"cell": {"a": 8.531, "c": 4.286}, "sites": [["Ca", "1a", 0, 0, 0], ["Mg", "2f", 0, 0.5, 0], ["Mg", "4j", 0.2522, 0.2522, 0], ["Mg", "4m", 0.2557, 0, 0.5], ["Mg", "4o", 0.2478, 0.5, 0.5], ["Ti", "1c", 0.5, 0.5, 0], ["O", "1b", 0, 0, 0.5], ["O", "1d", 0.5, 0.5, 0.5], ["O", "2e", 0, 0.5, 0.5], ["O", "4k", 0.2504, 0.2504, 0.5], ["O", "4l", 0.2628, 0, 0], ["O", "4n", 0.2444, 0.5, 0]], "relaxed_in": "r²SCAN+U (U = 1.4 eV on Ti)", "starting_structure": "a calculated one from the Materials Project"}, "values": {"refractive_index_at_long_wavelengths": 1.77, "electronic_permittivity": 3.13, "refractive_index_at_589_nm": 1.79, "refractive_index_at_589_nm_by_polarisation": {"across c": 1.79, "along c": 1.81}, "birefringence_at_long_wavelengths": 0.02, "birefringence_at_589_nm": 0.029, "abbe_number": null, "onset_of_direct_absorption_at_1_per_μm_eV": 3.34, "onset_above_band_gap_eV": 1.71, "onset_of_direct_absorption_at_10_per_μm_eV": 4.23, "direct_absorption_at_589_nm_per_μm": 0.015, "efficiency_of_an_ideal_solar_cell_0.5_μm_thick_by_direct_absorption_percent": 1.1}, "ground_state": {"method": "r²SCAN+U", "program": "dft", "energy_above_hull_meV_per_atom": 67, "magnetic_order": "antiferromagnetic"}, "notes_on_the_results": {"notes": ["Every transition is moved up by 0.33 eV, which makes the least direct gap 1.71 eV, as in HSE06. The band gap in HSE06 is 1.64 eV, and without phonons nothing is absorbed between the two. The calculated cell, of 64 atoms, is nearly 32 copies of a smaller one, whose bands it folds together, so the least direct gap here may be an indirect gap of that smaller cell.", "The transition across r²SCAN+U's least direct gap is forbidden or nearly so: its Kane energy 2|p|²/m is under 0.01 eV. No transition at that point up to 3.0 eV higher has a mean Kane energy of 1 eV.", "Direct absorption that is under 1 per μm, but can still matter in a thick piece, begins at the least direct gap of 1.71 eV.", "Some polarisation reaches 1 per μm at 3.32 eV, but from 3.53 to 4.09 eV none does, and only at 4.47 eV do they all. By axis, it is first reached at 4.45 eV across c and 3.32 eV along c. In between, the strongest absorption falls back to 0.07 per μm, at 3.65 eV.", "Up to 9 eV, the mean ε₂, smoothed by 0.1 eV, has a peak of 0.41 at 4.3 eV.", "Light of 589 nm lies above the direct gap, so the index there is the real part of a complex one, which we haven't tested and which can change fast with the wavelength. The mean index rises by 0.0145 from 656 to 486 nm, for an Abbe number of 54.6, which doesn't count, since the crystal absorbs at or near those wavelengths.", "Sunlight (AM1.5G) offers 24.5 mA/cm² above the band gap of 1.64 eV, of which a film 500 nm thick on a mirror, with no reflection at its front, absorbs 1.0 by direct transitions. With only the radiative loss of a perfect absorber with that gap, a film's efficiency would be 1.1%.", "The order of its spins splits polarisations that the given structure makes alike, so the spread of the onsets is unsure, and the birefringence may owe something to that order.", "A weaker band lies below the main absorption, and the onset at 1 per μm may be either's.", "The remaining notes are on the crystal's structure and ground state.", "The lowest calculated mixture of competing phases rests on the fitted energy of Ti, with which that metal's compounds are usually off by 0.1 eV for each of its atoms, and seldom by over 0.3. Alloys and other metal-rich compounds of Ti are left out in r²SCAN+U, and one of them might lower the mixture."]}, "run_times": {"this_property": ["HSE06 single point with band energies, 2 runs (64 atoms, 12 k-points, bands at 6 k-points, spin-polarised): 2.4 to 2.6 min each on 32 vCPUs (Intel Xeon).", "PBEsol+U single point, 2 runs (64 atoms, 8 k-points, spin-polarised): 14 to 19 s each on 16 vCPUs (Intel Xeon).", "PBEsol+U search for the lowest filling of the orbitals (64 atoms, 8 k-points, spin-polarised, light settings): 3.3 min on 16 vCPUs (Intel Xeon).", "r²SCAN+U single point with independent-particle optics (64 atoms, 72 k-points, 431 bands, k·p interpolation between the k-points, spin-polarised): 3.5 min on 16 vCPUs (AMD EPYC).", "r²SCAN+U single point with independent-particle optics (64 atoms, 72 k-points, 1 k-point for the optics, 96 empty bands, spin-polarised): 4.5 min on 16 vCPUs (Intel Xeon).", "Together these used 5.8 vCPU-hours."]}}